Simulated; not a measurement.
{"formula": "KNiOs2O8", "space_group": "C2/m", "property": "electric field gradients and quadrupole couplings", "method": {"name": "r²SCAN+U (U = 2.4 eV on Ni)", "program": "our DFT code", "known_error": "These runs use our DFT code's usual PAW data, as the ground state did."}, "notes": ["The gradients are for atoms at rest. Vzz is the tensor's principal value of largest size. A coupling is the size of eQVzz/h, for the isotope's tabulated quadrupole moment Q (Stone, IAEA, INDC(NDS)-0833, 2021). A site's number counts its element's sites in the structure's order.", "Spin–orbit coupling is left out, which can move the gradients at and beside Os. In our tests it moved some heavy elements' by next to nothing, and Bi's in Bi₂Se₃ by over half.", "We haven't compared a gradient at Os with measurement, so the known error doesn't cover it.", "The gradients are those of the magnetic state, whose order, uneven filling of the orbitals or slight distortion can give a site a gradient or an asymmetry that the structure's symmetry forbids. Where it makes a site's atoms differ, the largest is given. An NQR line leaves out the hyperfine field of that order, which would split it.", "The gradient at Os depends on how its open d shell is filled, which spin–orbit coupling, left out here, can change. In our tests on four salts of Fe with nearly degenerate d orbitals, the splittings were mostly 1.6 to 3 times too large.", "The remaining notes are on the crystal's structure and ground state.", "The magnetic orders were compared without spin–orbit coupling, which is strong on Os, and can change which is lowest.", "r²SCAN+U can choose the wrong magnetic order, or give one to a crystal that really has none."], "caution": "Some of these results are doubtful; see the notes after them.", "values": {"sites": {"K": {"Vzz_1e21_V_per_m2": -3.88, "asymmetry": 0.46, "isotope": "39K", "quadrupole_coupling_size_MHz": 5.66, "highest_NQR_line_MHz": 2.93}, "Ni": {"Vzz_1e21_V_per_m2": -7.85, "asymmetry": 0.04, "isotope": "61Ni", "quadrupole_coupling_size_MHz": 30.7, "highest_NQR_line_MHz": 15.4}, "Os": {"Vzz_1e21_V_per_m2": -10.5, "asymmetry": 0.55, "Vzz_axis": "towards a neighbouring O", "isotope": "189Os", "quadrupole_coupling_size_MHz": 218, "highest_NQR_line_MHz": 115}, "O1": {"Vzz_1e21_V_per_m2": 6.22, "asymmetry": 0.32, "isotope": "17O", "quadrupole_coupling_size_MHz": 3.85, "highest_NQR_line_MHz": 1.13}, "O2": {"Vzz_1e21_V_per_m2": 7.96, "asymmetry": 0.47, "isotope": "17O", "quadrupole_coupling_size_MHz": 4.93, "highest_NQR_line_MHz": 1.42}, "O3": {"Vzz_1e21_V_per_m2": 7.25, "asymmetry": 0.43, "isotope": "17O", "quadrupole_coupling_size_MHz": 4.49, "highest_NQR_line_MHz": 1.3}}}, "structure": {"cell": {"a": 8.074, "b": 6.146, "c": 7.015, "beta": 109.18}, "sites": [["K", "2a", 0, 0, 0], ["Ni", "2c", 0, 0, 0.5], ["Os", "4i", 0.4454, 0, 0.7546], ["O", "4i", 0.2499, 0, 0.5383], ["O", "4i", 0.3424, 0, 0.9486], ["O", "8j", 0.0362, 0.2509, 0.713]], "relaxed_in": "r²SCAN+U (U = 2.4 eV on Ni)", "starting_structure": "a calculated one from the Alexandria database"}, "ground_state": {"method": "r²SCAN+U", "program": "our DFT code", "energy_above_hull_meV_per_atom": 97, "magnetic_order": "antiferromagnetic"}, "notes_on_the_results": {"notes": ["By Löwdin's projections in our DFT code, Os's d orbitals hold 5.61 electrons, and dxy + dx²−y² − (dxz + dyz)/2 − dz² is −0.26, with z along the axis of Vzz. These counts move charge from anions to cations, so they compare only between sites with like neighbours, and to about 0.03 electron. A positive imbalance makes Vzz more positive, but uneven p orbitals, which aren't counted, often outweigh it.", "The gradient at Ni is less sure than the known error says. In our repeats of gradients over 0.3 × 10²¹ V/m² that passed our other checks, our DFT code's and VASP's sizes differed by over a quarter at 17 of 48 sites of Ni, against 4% of the sites of most other elements.", "At K, Ni, O1, O2 and O3, a coarser mesh of k-points may change the gradient by up to a quarter, or by 0.04 × 10²¹ V/m² where it is small.", "The remaining notes are on the crystal's structure and ground state.", "The electrons with a U may settle in several states, and this is the lowest that a search found in this cell.", "The crystal comes out as a metal with its U, which suits insulators: a U favours moments, and an order of charges or orbitals that would open a gap can be missed.", "Spin–orbit coupling takes the ground state's density of states at the Fermi level from 0.15 to 0.18 per eV per atom."]}, "run_times": {"this_property": ["Our DFT code, r²SCAN+U single point with electric field gradients (24 atoms, 676 k-points, spin-polarised): 2.5 min on 16 vCPUs (Intel Xeon).", "Our DFT code, r²SCAN+U single point with electric field gradients on a coarser k-mesh as a check (24 atoms, 300 k-points, spin-polarised): 91 s on 16 vCPUs (Intel Xeon).", "Our DFT code, r²SCAN+U single point (24 atoms, 120 k-points, spin-polarised): 52 s on 16 vCPUs (Intel Xeon).", "Together these used 77 vCPU-minutes."]}}